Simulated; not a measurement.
{"formula": "CaPbF6", "space_group": "Fm-3m", "property": "infrared spectrum", "method": {"name": "r²SCAN, from the harmonic vibrations at Γ and the Born charges", "program": "dft", "known_error": "In our tests of r²SCAN on 200 measured infrared and Raman lines of 41 crystals, half of the frequencies were within 1.6% and nine in ten within 7%, soft ones worst, but no intensity was compared with a measurement."}, "notes": ["By symmetry, the optical modes are A1g + Eg + T2g, seen in Raman spectra alone; 3T1u, seen in infrared spectra alone; and T1g + T2u, seen in neither.", "Only a few kinds of bond are examined in naming a mode's motion, so it may also stretch others.", "The lines are at their harmonic, transverse frequencies, and a negative one is imaginary. Stability away from Γ wasn't calculated. Intensities are areas, averaged over directions and for a mole of the formula as it's written. A relative one has the largest as 100, and is null where symmetry forbids the line. Only the main shares of the kinetic energy are given.", "The values leave out spin–orbit coupling.", "The remaining notes are on the crystal's structure and ground state.", "The gap of a halide in r²SCAN is typically 25 to 35% too narrow, by our tests."], "caution": "Some of these results are doubtful; see the notes after them.", "values": {"infrared_active_lines": 3, "strongest_line_cm-1": null, "as_calculated_for_the_unstable_structure": {"strongest_line_cm-1": 508, "its_intensity_km_per_mol": 1375, "total_intensity_km_per_mol": 2046, "highest_polar_longitudinal_frequency_cm-1": 584, "lines": [{"frequency_cm-1": -30, "symmetry": "T1g", "relative_intensity": null, "raman_active": false, "kinetic_energy": "F 100%", "motion": "turns PbF₆ groups"}, {"frequency_cm-1": 107, "symmetry": "T2u", "relative_intensity": null, "raman_active": false, "kinetic_energy": "F 100%", "motion": "bends PbF₆ groups"}, {"frequency_cm-1": 153, "symmetry": "T1u", "relative_intensity": 38, "raman_active": false, "kinetic_energy": "F 78%", "motion": "bends PbF₆ groups"}, {"frequency_cm-1": 192, "symmetry": "T2g", "relative_intensity": null, "raman_active": true, "kinetic_energy": "F 100%", "motion": "bends PbF₆ groups"}, {"frequency_cm-1": 251, "symmetry": "T1u", "relative_intensity": 11, "raman_active": false, "kinetic_energy": "Ca 78%, Pb 21%"}, {"frequency_cm-1": 442, "symmetry": "Eg", "relative_intensity": null, "raman_active": true, "kinetic_energy": "F 100%", "motion": "stretches Pb–F antisymmetrically"}, {"frequency_cm-1": 508, "symmetry": "T1u", "relative_intensity": 100, "raman_active": false, "kinetic_energy": "F 90%", "motion": "stretches Pb–F antisymmetrically"}, {"frequency_cm-1": 580, "symmetry": "A1g", "relative_intensity": null, "raman_active": true, "kinetic_energy": "F 100%", "motion": "stretches Pb–F symmetrically"}]}}, "structure": {"cell": {"a": 8.622}, "sites": [["Ca", "4a", 0, 0, 0], ["Pb", "4b", 0.5, 0.5, 0.5], ["F", "24e", 0.2603, 0, 0]], "relaxed_in": "r²SCAN", "starting_structure": "a calculated one from the Materials Project"}, "ground_state": {"method": "r²SCAN", "program": "dft", "energy_above_hull_meV_per_atom": 8, "magnetic_order": "none"}, "notes_on_the_results": {"notes": ["No line or strength counts as a value, since the structure is unstable.", "The Born charges, as means over directions and each element's atoms, are 2.66 for Ca, 3.63 for Pb and −1.05 for F. A line's dipole needn't follow from the mean Born charges, since their principal values run from −1.89 to −0.63 for F. A flat surface's strongest phonon polariton, at which the permittivity is −1, lies at 558 cm⁻¹.", "An imaginary frequency means that in r²SCAN the crystal would distort along that vibration. Moving the atoms along the vibration at 30i cm⁻¹ would lower the space group to I4/m, R-3 or C2/m, or further, depending on how its components are combined."]}, "run_times": {"this_property": ["r²SCAN DFPT Γ-point phonons, permittivity and Born charges with their ground state (8 atoms, 4×4×4 k-mesh, further k-points of its own for the field's response): 27 s on 4 vCPUs (AMD EPYC)."]}}